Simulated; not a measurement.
{"formula": "ScTeCl", "space_group": "Pmmn", "property": "refractive index and optical absorption", "method": {"name": "r²SCAN+rVV10 by independent particles, moved to HSE06's gap, without excitons, local fields, phonons or spin–orbit coupling", "program": "dft", "known_error": "In our tests on 54 crystals with direct gaps over 1.2 eV, it missed the refractive index measured below the gap by 3% on average, while Abbe numbers were about a quarter too high, and absorption near the edge was often only half the measured."}, "notes": ["Local fields would lower the index and the absorption most for light polarised perpendicular to its layers. In our tests on four layered semiconductors, that index less the one within the layers was 0.2 to 0.6 too high, so a large birefringence may be half the real one, and a small one many times too small or of the wrong sign. If p, d or f levels of Te form a band edge, spin–orbit coupling mixes them, which can brighten a weak or forbidden transition, though not one that parity forbids, and can shrink the spread between polarisations.", "The onsets share the error of HSE06's gap. In our tests on 150 semiconductors to which it gave 1 to 4 eV, HSE06 missed the measured gap by 0.3 eV on average, and was up to about 1 eV too narrow in ionic ones."], "caution": "Some of these results are doubtful; see the notes after them.", "structure": {"origin_choice": 2, "cell": {"a": 3.877, "b": 5.798, "c": 7.634}, "sites": [["Sc", "2a", 0.25, 0.25, 0.1497], ["Te", "2b", 0.25, 0.75, 0.1355], ["Cl", "2b", 0.25, 0.75, 0.6402]], "relaxed_in": "r²SCAN+rVV10", "starting_structure": "a calculated one, made by putting other elements into a structure from the Materials Project or the Crystallography Open Database and relaxing it with the learned potential PET-OMat"}, "values": {"refractive_index_at_long_wavelengths": 2.65, "electronic_permittivity": 7.03, "refractive_index_at_589_nm": 2.99, "refractive_index_at_589_nm_by_polarisation": {"along a": 3.08, "along b": 3.28, "along c": 2.57}, "birefringence_at_long_wavelengths": 0.556, "birefringence_at_589_nm": 0.716, "abbe_number": null, "onset_of_direct_absorption_at_1_per_μm_eV": 1.66, "onset_above_band_gap_eV": 0.58, "onset_of_direct_absorption_at_10_per_μm_eV": 2.55, "direct_absorption_at_589_nm_per_μm": 6.9, "efficiency_of_an_ideal_solar_cell_0.5_μm_thick_by_direct_absorption_percent": 17.7}, "ground_state": {"method": "r²SCAN+rVV10", "program": "dft", "energy_above_hull_meV_per_atom": 42, "magnetic_order": "none"}, "notes_on_the_results": {"notes": ["Every transition is moved up by 0.49 eV, which makes the least direct gap 1.36 eV, as in HSE06. The band gap in HSE06 is 1.09 eV, and without phonons nothing is absorbed between the two.", "The transition across r²SCAN+rVV10's least direct gap, at Γ, is forbidden or nearly so: its Kane energy 2|p|²/m is under 0.01 eV. The first transition at that point whose mean Kane energy is 1 eV or more lies 0.37 eV higher.", "Some polarisation reaches 1 per μm at 1.64 eV, and at 2.44 eV all of them do, a spread of 0.80 eV. By axis, it is first reached at 1.64 eV along a, 1.67 eV along b and 2.44 eV along c.", "Up to 8 eV, the mean ε₂, smoothed by 0.1 eV, has peaks of 8.4 at 3.0 eV, 6.3 at 4.9 eV and 4.1 at 7.2 eV.", "Light of 589 nm lies above the direct gap, so the index there is the real part of a complex one, which we haven't tested and which can change fast with the wavelength. The mean index rises by 0.5168 from 656 to 486 nm, for an Abbe number of 3.8, which doesn't count, since the crystal absorbs at or near those wavelengths.", "Sunlight (AM1.5G) offers 44.4 mA/cm² above the band gap of 1.09 eV, of which a film 500 nm thick on a mirror, with no reflection at its front, absorbs 24.6 by direct transitions. With only the radiative loss of a perfect absorber with that gap, a film's efficiency would be 17.7%.", "Spin–orbit coupling, which is left out, narrows the least direct gap by 0.07 eV, and may move the onsets by as much.", "The remaining notes are on the crystal's structure and ground state.", "At its size, the gap in r²SCAN+rVV10 is typically 20 to 40% too narrow, by our tests, and can be under half the real one."]}, "run_times": {"this_property": ["HSE06 single point with band energies (6 atoms, 108 k-points, bands at 4 k-points): 37 s on 16 vCPUs (Intel Xeon).", "r²SCAN+rVV10 single point with independent-particle optics (6 atoms, 200 k-points, 100-point k-mesh for the optics, 75 bands, k·p interpolation between the k-points): 68 s on 4 vCPUs (Intel Xeon).", "r²SCAN+rVV10 single point with independent-particle optics (6 atoms, 200 k-points, 1 k-point for the optics, 21 empty bands): 17 s on 4 vCPUs (Intel Xeon).", "Together these used 16 vCPU-minutes."]}}